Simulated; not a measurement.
{"formula": "Ba2Co2Ge2N", "space_group": "P-1", "property": "magnetic ground state among collinear orders", "method": {"name": "r²SCAN", "program": "dft", "known_error": "On metals of V to Ni other than oxides and halides in our tests, it told rightly whether a magnet has a net moment or is an antiferromagnet in 82 of 96, made strong magnets' net moments 14% too large on average, and gave moments to 13 of 22 that have no magnetic order. Its competing phases and elements may have used any of our builds. Put on one zero, their energies agreed within 0.13 meV per atom in nine of ten, but about one magnetic run in fifty ended in another state."}, "notes": ["The moments are spins alone, and a site's is that within a sphere whose radius is about 0.4 of its atom's shortest bond.", "Plain r²SCAN's moments in the antiferromagnetic metals that we tested were about right where the measured ones are large, but 1 to 2 μB too high where those are about 2 μB or less. Plain r²SCAN also gives moments, small or large, to many metals that have no magnetic order.", "r²SCAN puts the magnetic metals Cr, Fe and Co too low in energy beside many of their compounds, so this crystal's energy above the hull may be too high."], "caution": "Some of these results are doubtful; see the notes after them.", "values": {"magnetic_order": "antiferromagnetic", "kind_of_order_is_decided_in_this_method": true, "net_moment_μB_per_formula_unit": 0.0, "site_moments_μB": {"Co": [0.87, -0.87]}, "list_of_orders": [{"order": "parallel spins", "energy_meV_per_magnetic_atom": 0}, {"order": "spins opposed in none of the Co–Co pairs at 3.30 Å, none at 3.49 Å, all at 6.06 Å, 1/3 at 6.67 Å and all at 6.71 Å", "energy_meV_per_magnetic_atom": 0.3}, {"order": "spins opposed in half of the Co–Co pairs at 3.30 Å, all at 3.49 Å, half at 6.06 Å, 2/3 at 6.67 Å and half at 6.71 Å (1.1 μB on Co)", "energy_meV_per_magnetic_atom": 1.0}, {"order": "the ground state's order (spins opposed in half of the Co–Co pairs at 3.30 Å, all at 3.49 Å, half at 6.06 Å, 1/3 at 6.67 Å and half at 6.71 Å)", "energy_meV_per_magnetic_atom": 1.8}]}, "structure": {"cell": {"a": 4.196, "b": 6.125, "c": 6.518, "alpha": 99.55, "beta": 106.56, "gamma": 104.52}, "sites": [["Ba", "2i", 0.2568, 0.8052, 0.6843], ["Co", "2i", 0.0483, 0.2645, 0.9324], ["Ge", "2i", 0.4487, 0.6177, 0.1864], ["N", "1a", 0, 0, 0]], "relaxed_in": "r²SCAN", "starting_structure": "a calculated one from the Alexandria database"}, "ground_state": {"method": "r²SCAN", "program": "dft", "energy_above_hull_meV_per_atom": 15}, "notes_on_the_results": {"notes": ["By their coarse meshes of k-points, the list's energies can be several meV off.", "The crystal's relaxation began in space group C2/m with 7 atoms in the primitive cell, and didn't keep that symmetry.", "Spins are parallel out to 3.04 Å, and opposed in all of the Co–Co pairs at 3.45 Å and in all at 3.90 Å. The spins form (1 −1 0) layers 1.6 to 2.1 Å apart, two up and two down. The pairs that N bridges at over 140° are Co–N–Co at 3.45 Å (180°), all opposed.", "This is the lowest state found from 14 collinear starts. The list's distances and energies, per Co, are from rougher runs with fewer k-points, on the structure relaxed from parallel spins. With the two compared states relaxed and with the full k-points, this state lies 69 meV per Co below parallel spins. The list leaves out further states, from +15.0 up.", "This order ends lower than in the list, after a relaxation that strains the crystal by up to 7.0% and shifts atoms by up to 0.23 Å."]}}